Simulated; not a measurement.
{"formula": "Ga2(HPO3)3", "space_group": "P6_3/m", "property": "spin–orbit splittings at the band edges", "method": {"name": "r²SCAN with spin–orbit coupling", "program": "dft", "known_error": "In our tests on 11 semiconductors with no atom heavier than tellurium, r²SCAN's split-off energies were typically 5% under the measured ones (in Carrier and Wei, arXiv:cond-mat/0403409), while its gaps are usually too narrow, and its spin splittings have had only one test against measurement (Sakano et al., arXiv:1205.3005)."}, "notes": ["The bands, and so the gap, were made self-consistent with spin–orbit coupling, with no atom moved.", "The crystal has an inversion, which with time reversal keeps every level twofold, so no band's spins are split.", "Coordinates of k are in the reciprocal axes of the conventional cell.", "The remaining notes are on the crystal's structure and ground state.", "The gap in r²SCAN is typically 20 to 30% too narrow, by our tests."], "structure": {"cell": {"a": 7.942, "c": 7.253}, "sites": [["Ga", "4f", "1/3", "2/3", 0.0504], ["H", "6h", 0.0262, 0.1829, 0.25], ["P", "6h", 0.3568, 0.0475, 0.25], ["O", "6h", 0.1297, 0.5188, 0.25], ["O", "12i", 0.1642, 0.7317, 0.5739]], "relaxed_in": "r²SCAN", "starting_structure": "a measured one from the Crystallography Open Database"}, "values": {"r²SCAN_gap_without_the_coupling_eV": 6.35, "r²SCAN_gap_with_the_coupling_eV": 6.35, "valence_top_at": "near k = (0.17, 0.25, 0)", "conduction_bottom_at": "Γ", "valence_spin_splitting_meV": 0, "valence_spin_splitting_coefficient_α_eV_Å": 0, "conduction_spin_splitting_meV": 0, "conduction_spin_splitting_coefficient_α_eV_Å": 0}, "ground_state": {"method": "r²SCAN", "program": "dft", "energy_above_hull_meV_per_atom": 0, "magnetic_order": "none"}, "notes_on_the_results": {"notes": ["Without the coupling, neither edge is a threefold level that lies clear of the other bands, so no split-off energy is given."]}, "run_times": {"this_property": ["r²SCAN+SOC single point with band energies (34 atoms, 36 k-points, with a search for the band edges over many further k-points): 21 s on 16 vCPUs (AMD EPYC)."]}}